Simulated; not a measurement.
{"formula": "Mg3Ag3Zn2", "space_group": "Immm", "property": "relaxed structure and formation energy", "method": {"name": "r²SCAN", "program": "dft", "known_error": "On alloys and other crystals with few anions or none in our tests, it missed measured formation enthalpies by 0.05 eV per atom and volumes by 1.5% on average. Its competing phases and elements may have used any of our builds. Put on one zero, their energies agreed within 0.13 meV per atom in nine of ten, but about one magnetic run in fifty ended in another state."}, "notes": ["A learned potential took the relaxation's first steps, and DFT finished it. No distortion of lower symmetry was looked for, except any that an order of spins or orbitals brings, so the crystal may be unstable against one.", "The hull is built from a list of measured and predicted phases of these elements, in the same method. Most of those were relaxed by a learned potential and then loosely by DFT, which in a few left the potential's cell as it was.", "In our tests the cohesive energies of 22 transition metals missed by 0.4 eV per atom on average, and a compound carries its elements' errors in proportion.", "The states at the Fermi level are averaged over about 0.1 eV.", "A label such as Mg1 counts that element's sites, in the structure's order.", "The formation energy is relative to hcp Mg, fcc Ag and hcp Zn.", "Our list of phases has no other structure of this formula, so none was compared."], "caution": "Some of these results are doubtful; see the notes after them.", "structure": {"cell": {"a": 3.425, "b": 4.445, "c": 17.973}, "sites": [["Mg", "2a", 0, 0, 0], ["Mg", "4j", 0.5, 0, 0.3727], ["Ag", "2c", 0.5, 0.5, 0], ["Ag", "4j", 0.5, 0, 0.1326], ["Zn", "4i", 0, 0, 0.2474]], "relaxed_in": "r²SCAN", "before_relaxation": {"source": "a calculated one from the Alexandria database", "space_group": "Immm", "cell": {"a": 3.967, "b": 4.128, "c": 17.244}, "sites": [["Mg", "2a", 0, 0, 0], ["Mg", "4j", 0.5, 0, 0.3702], ["Ag", "2c", 0.5, 0.5, 0], ["Ag", "4j", 0.5, 0, 0.1336], ["Zn", "4i", 0, 0, 0.2487]]}}, "values": {"formation_energy_eV_per_atom": -0.135, "energy_above_hull_meV_per_atom": 45, "cohesive_energy_eV_per_atom": 2.22, "band_gap_eV": 0.0, "states_at_fermi_level_per_eV_per_atom": 0.23, "unenhanced_sommerfeld_coefficient_mJ_per_K2_per_mol_of_atoms": 0.55, "density_g_per_cm3": 6.4, "volume_Å3_per_atom": 17.1, "magnetic_order": "none", "dimensions_of_bonding": 3, "is_polar": false, "nearest_neighbours_Å": {"Ag–Zn": 2.68, "Mg–Ag": 2.81}, "neighbours": {"Mg1": "8 Ag (4 at 2.81 and 4 at 2.94 Å) and 4 Mg at 3.19 Å", "Mg2": "6 Ag (4 at 2.81 and 2 at 2.86 Å), 4 Zn (2 at 2.83 and 2 at 3.10 Å) and 2 Mg at 3.19 Å", "Ag1": "8 Mg (4 at 2.81 and 4 at 2.86 Å) and 4 Ag at 3.26 Å", "Ag2": "4 Zn (2 at 2.68 and 2 at 3.10 Å), 6 Mg (4 at 2.81 and 2 at 2.94 Å) and 2 Ag at 3.26 Å", "Zn": "4 Ag (2 at 2.68 and 2 at 3.10 Å), 4 Zn at 2.81 Å and 4 Mg (2 at 2.83 and 2 at 3.10 Å)"}, "lowest_mixture_of_other_formulas": [{"formula": "MgAgZn", "space_group": "Imma", "share_of_atoms": 0.75, "formation_energy_eV_per_atom": -0.17, "structure_is_by_analogy": true}, {"formula": "MgAg", "space_group": "Pm-3m", "share_of_atoms": 0.25, "formation_energy_eV_per_atom": -0.211, "structure_is_from": "the Materials Project"}], "energy_above_that_mixture_meV_per_atom": 45}, "notes_on_the_results": {"notes": ["The crystal's relaxation moved far from the starting structure.", "Without a learned potential's first steps, DFT ends in a similar structure, which isn't clearly lower.", "No lower state came from starting with parallel spins."]}, "run_times": {"relaxation_and_ground_state": ["The learned potential PET-MAD, first guess at the structure, which DFT may not use (8 atoms): 12 s on 4 vCPUs (AMD EPYC).", "r²SCAN single point, 10 runs (8 atoms): from 6 s (64 k-points, spin-polarised) to 17 s (640 k-points) on 4 vCPUs (AMD EPYC), summing to 2.0 min.", "r²SCAN relaxation, 5 runs (8 atoms): from 6 s (320 k-points, 2 steps) to 17 s (640 k-points, 6 steps) on 16 vCPUs (AMD EPYC), summing to 65 s.", "r²SCAN relaxation (8 atoms, 100 k-points, 6 steps): 15 s on 4 vCPUs (AMD EPYC).", "r²SCAN single point with band energies (8 atoms, 400 k-points, bands at 286 k-points): 13 s on 16 vCPUs (AMD EPYC).", "Together these used 31 vCPU-minutes."]}}